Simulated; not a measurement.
{"series": "Capture at the (+1/0) level of Cr_i in silicon, alone and with a neighbouring defect", "what_changes": "the neighbour", "about": "These values are gathered from the members' own records, and the series may have further members that aren't given here. A pair of members is compared in the methods that have both. The methods disagree on it if two put it in opposite orders, each by more than any stated margin, and it's otherwise too close to tell if one is within that margin. Signs are counted likewise. A percentage is null where the mean size is within the margin. Agreement between methods doesn't show that they're right.", "quantities": [{"quantity": "the level above the valence band, in eV", "methods_and_checks": ["DFT, in supercells of 120 to 224 sites, with the screened hybrid HSE06, r²SCAN with 1/ε∞ of exact exchange (DD-r²SCAN), the middle-range hybrid HISS and plain r²SCAN. Each has its own band edges and its own curves, along the line between the two charges' minima. A small v is a vacancy. HSE06's levels passed their lab check, missing 55 measured ones, mostly in Si, Ge and GaN, by 0.13 eV on average (10% of the gap), while HISS's and r²SCAN's failed it. HSE06's differences within a host missed by 0.14 eV, nearly their own mean size, its only three in oxides were about 0.4 eV too shallow, and no gate oxide or silicon nitride was checked."], "members": [{"member": "Cr_i", "note": "Its own record has further notes.", "HSE06": 1.14, "DD-r²SCAN": 1.07, "r²SCAN": 0.73}, {"member": "B_Si–Cr_i", "note": "It's outside the gap in r²SCAN.", "HSE06": 0.09, "DD-r²SCAN": 0.08, "r²SCAN": -0.04}, {"member": "Al_Si–Cr_i", "note": "Its own record has further notes.", "HSE06": 0.28, "DD-r²SCAN": 0.27, "HISS": 0.4}, {"member": "Zn_Si–Cr_i", "HSE06": 0.41, "DD-r²SCAN": 0.42, "HISS": 0.49}, {"member": "Ga_Si–Cr_i", "note": "Its own record has further notes.", "HSE06": 0.27, "DD-r²SCAN": 0.25, "HISS": 0.38, "r²SCAN": 0.11}, {"member": "In_Si–Cr_i", "HSE06": 0.34, "DD-r²SCAN": 0.33, "HISS": 0.44, "r²SCAN": 0.19}, {"member": "Au_Si–Cr_i", "note": "Its own record has further notes.", "HISS": 0.37, "r²SCAN": 0.12}]}, {"quantity": "the mean of the two charges' relaxation energies, in eV", "methods_and_checks": ["DFT, in supercells of 120 to 224 sites, with the screened hybrid HSE06, r²SCAN with 1/ε∞ of exact exchange (DD-r²SCAN), the middle-range hybrid HISS and plain r²SCAN. Each has its own band edges and its own curves, along the line between the two charges' minima. A small v is a vacancy. These missed their lab check: 20 in HSE06, mostly in GaN, were too large by 0.17 eV on average (53% of their mean), as an offset and not a factor, though changes within a host were good to 28%."], "members": [{"member": "Cr_i", "note": "Its own record has further notes.", "HSE06": 0.02, "DD-r²SCAN": 0.03, "r²SCAN": 0.03}, {"member": "B_Si–Cr_i", "HSE06": 0.03, "DD-r²SCAN": 0.03, "HISS": 0.04, "r²SCAN": 0.02}, {"member": "Al_Si–Cr_i", "note": "Its own record has further notes.", "HSE06": 0.07, "DD-r²SCAN": 0.06, "HISS": 0.08, "r²SCAN": 0.05}, {"member": "Zn_Si–Cr_i", "HSE06": 0.1, "DD-r²SCAN": 0.09, "HISS": 0.12, "r²SCAN": 0.07}, {"member": "Ga_Si–Cr_i", "note": "Its own record has further notes.", "HSE06": 0.07, "DD-r²SCAN": 0.06, "HISS": 0.07, "r²SCAN": 0.05}, {"member": "In_Si–Cr_i", "HSE06": 0.09, "DD-r²SCAN": 0.08, "HISS": 0.1, "r²SCAN": 0.07}, {"member": "Au_Si–Cr_i", "note": "Its own record has further notes.", "HSE06": 0.08, "DD-r²SCAN": 0.07, "HISS": 0.09, "r²SCAN": 0.06}], "agreement": {"margin": 0.03, "all methods": {"on_each_member's_sign": {"agree": 5, "disagree": 0, "too_close_to_tell": 2}, "on_each_pair's_order": {"agree": 5, "disagree": 0, "too_close_to_tell": 16}}, "DD-r²SCAN against HSE06": {"on_each_member's_sign": {"agree": 5, "disagree": 0, "too_close_to_tell": 2}, "on_each_pair's_order": {"agree": 6, "disagree": 0, "too_close_to_tell": 15}, "mean_difference": -0.00571, "mean_absolute_difference_as_percent_of_the_mean_size": 13.0, "mean_absolute_difference_in_changes_between_members_as_percent_of_their_mean_size": 21.6}, "r²SCAN against HSE06": {"on_each_member's_sign": {"agree": 5, "disagree": 0, "too_close_to_tell": 2}, "on_each_pair's_order": {"agree": 5, "disagree": 0, "too_close_to_tell": 16}, "mean_difference": -0.0157, "mean_absolute_difference_as_percent_of_the_mean_size": 28.3, "mean_absolute_difference_in_changes_between_members_as_percent_of_their_mean_size": 37.8}, "HISS against HSE06": {"on_each_member's_sign": {"agree": 5, "disagree": 0}, "on_each_pair's_order": {"agree": 4, "disagree": 0, "too_close_to_tell": 11}, "mean_difference": 0.01, "mean_absolute_difference_as_percent_of_the_mean_size": 13.6, "mean_absolute_difference_in_changes_between_members_as_percent_of_their_mean_size": null}}}, {"quantity": "the classical barrier to capturing an electron, in eV, where the level is in the gap and the curves give one under 2.5", "methods_and_checks": ["DFT, in supercells of 120 to 224 sites, with the screened hybrid HSE06, r²SCAN with 1/ε∞ of exact exchange (DD-r²SCAN), the middle-range hybrid HISS and plain r²SCAN. Each has its own band edges and its own curves, along the line between the two charges' minima. A small v is a vacancy. These missed their lab check: half of 16 in HSE06 were 0.12 to 2.3 eV where the measured activation energy is under 0.09, so a high one doesn't show that the real capture is slow."], "members": [{"member": "Cr_i", "note": "Its own record has further notes. DD-r²SCAN's and r²SCAN's rest on an extended curve.", "HSE06": 0.0, "DD-r²SCAN": 0.04, "r²SCAN": 0.0}, {"member": "B_Si–Cr_i", "note": "HSE06's is over 2.5."}, {"member": "Al_Si–Cr_i", "note": "Its own record has further notes. HSE06's is over 2.5. r²SCAN's rests on an extended curve."}, {"member": "Zn_Si–Cr_i", "note": "HSE06's is 1.0 to 1.6, by where the extension begins. DD-r²SCAN's, HISS's and r²SCAN's rest on an extended curve."}, {"member": "Ga_Si–Cr_i", "note": "Its own record has further notes. HSE06's is over 2.5. r²SCAN's rests on an extended curve."}, {"member": "In_Si–Cr_i", "note": "HSE06's is not found, as too few points count. r²SCAN's rests on an extended curve."}, {"member": "Au_Si–Cr_i", "note": "Its own record has further notes. HSE06's, DD-r²SCAN's, HISS's and r²SCAN's rest on an extended curve."}]}, {"quantity": "the classical barrier to capturing a hole, in eV, where the level is in the gap and the curves give one under 2.5", "methods_and_checks": ["DFT, in supercells of 120 to 224 sites, with the screened hybrid HSE06, r²SCAN with 1/ε∞ of exact exchange (DD-r²SCAN), the middle-range hybrid HISS and plain r²SCAN. Each has its own band edges and its own curves, along the line between the two charges' minima. A small v is a vacancy. These missed their lab check: half of 16 in HSE06 were 0.12 to 2.3 eV where the measured activation energy is under 0.09, so a high one doesn't show that the real capture is slow."], "members": [{"member": "Cr_i", "note": "Its own record has further notes. HSE06's is over 2.5. r²SCAN's rests on an extended curve."}, {"member": "B_Si–Cr_i", "note": "HSE06's, DD-r²SCAN's and HISS's rest on an extended curve.", "HSE06": 0.03, "DD-r²SCAN": 0.02}, {"member": "Al_Si–Cr_i", "note": "Its own record has further notes. HSE06's is 0.2 to 0.3, by where the extension begins. r²SCAN's rests on an extended curve. In HSE06 the range of the hole's barrier includes an extension from a point at which two orbitals seem to mix, which tends to be too high.", "r²SCAN": 0.06}, {"member": "Zn_Si–Cr_i", "note": "r²SCAN's rests on an extended curve."}, {"member": "Ga_Si–Cr_i", "note": "Its own record has further notes. HSE06's, DD-r²SCAN's, HISS's and r²SCAN's rest on an extended curve.", "r²SCAN": 0.02}, {"member": "In_Si–Cr_i", "note": "HSE06's and r²SCAN's rest on an extended curve.", "r²SCAN": 0.07}, {"member": "Au_Si–Cr_i", "note": "Its own record has further notes. HISS's and r²SCAN's rest on an extended curve.", "HSE06": 0.09, "r²SCAN": 0.02}]}]}